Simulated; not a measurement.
{"formula": "PdAg5Au2", "space_group": "Cm", "property": "Bader charges", "method": {"name": "r²SCAN, with Bader's analysis of the density", "program": "our DFT code", "known_error": "In our tests on over 100 crystals, our DFT code's and VASP's mean charges of an element differed by 0.01 e in the median, and by about 0.3 e at most, in perchlorates, where our DFT code's match a calculation with all the electrons."}, "notes": ["A Bader charge is not an oxidation state: in a salt it's usually smaller, and in an alloy it also counts how the atoms share the space.", "Our own script averages the atoms' charges, and gives any maximum of the density on a bond between two like atoms of a non-metal or metalloid to those atoms.", "Electrons between the atoms, as in an electride, count as an atom's unless the density has a maximum there.", "The values leave out spin–orbit coupling.", "The remaining notes are on the crystal's structure and ground state.", "The crystal lies 11 meV per atom above another structure of this formula, one from Alexandria in space group Pbam."], "structure": {"cell": {"a": 9.528, "b": 5.748, "c": 4.973, "beta": 90.04}, "sites": [["Pd", "2a", 0, 0, 0], ["Ag", "2a", 0.2499, 0, 0.6695], ["Ag", "4b", 0.0015, 0.2475, 0.4991], ["Ag", "4b", 0.2509, 0.2488, 0.1663], ["Au", "2a", 0.5012, 0, 0.9993], ["Au", "2a", 0.7531, 0, 0.6679]], "relaxed_in": "r²SCAN", "starting_structure": "a calculated one from the Alexandria database"}, "values": {"mean_charges_e": {"Pd": -0.15, "Ag": 0.14, "Au": -0.29}, "mean_basin_volumes_Å3": {"Pd": 17.0, "Ag": 16.1, "Au": 19.3}}, "ground_state": {"method": "r²SCAN", "program": "our DFT code", "energy_above_hull_meV_per_atom": 11, "magnetic_order": "none"}, "run_times": {"this_property": ["Our DFT code, r²SCAN single point with Bader charges (8 atoms, 672 k-points): 23 s on 16 vCPUs (AMD EPYC)."]}}